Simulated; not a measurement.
{"formula": "Na4LiCe3S8", "space_group": "R-3m", "property": "electric field gradients and quadrupole couplings", "method": {"name": "r²SCAN", "program": "dft", "known_error": "In our tests on 74 crystals, none a known magnet or with a U, 83 quadrupole couplings lay typically 10% from the measured ones, but small ones can be far off, and in four salts with nearly degenerate d orbitals Fe's Mössbauer splittings were mostly 1.6 to 3 times too large."}, "notes": ["The gradients are for atoms at rest. Vzz is the tensor's principal value of largest size. A coupling is the size of eQVzz/h, for the isotope's tabulated quadrupole moment Q (Stone, IAEA, INDC(NDS)-0833, 2021). A site's number counts its element's sites in the structure's order.", "Spin–orbit coupling is left out, which can move the gradients at and beside Ce. In our tests it moved some heavy elements' by next to nothing, and Bi's in Bi₂Se₃ by over half.", "The gradients are those of the magnetic state, whose order, uneven filling of the orbitals or slight distortion can give a site a gradient or an asymmetry that the structure's symmetry forbids. Where it makes a site's atoms differ, the largest is given. An NQR line leaves out the hyperfine field of that order, which would split it.", "The remaining notes are on the crystal's structure and ground state.", "r²SCAN leaves the 4f electron of trivalent Ce at the Fermi level, which can make an insulator a metal. A partly filled 4f shell has several states in r²SCAN, and a calculation can end in one that is up to 0.1 eV per atom above the lowest.", "r²SCAN can give a metal moments that are too large, or that the real one lacks, and can choose the wrong order."], "caution": "Some of these results are doubtful; see the notes after them.", "structure": {"cell": {"a": 8.091, "c": 19.662}, "sites": [["Na", "3a", 0, 0, 0], ["Na", "9e", 0.5, 0, 0], ["Li", "3b", 0, 0, 0.5], ["Ce", "9d", 0.5, 0, 0.5], ["S", "6c", 0, 0, 0.2456], ["S", "18h", 0.1632, 0.8368, 0.0913]], "relaxed_in": "r²SCAN", "starting_structure": "a calculated one from the Alexandria database"}, "values": {"sites": {"Na1": {"Vzz_1e21_V_per_m2": -0.22, "asymmetry": 0.0, "Vzz_axis": "along c", "isotope": "23Na", "quadrupole_coupling_size_MHz": 0.555, "highest_NQR_line_MHz": 0.278}, "Na2": {"Vzz_1e21_V_per_m2": -0.11, "asymmetry": 0.52, "Vzz_axis": "at 59° to its shortest bond (to S)", "isotope": "23Na", "quadrupole_coupling_size_MHz": 0.279, "highest_NQR_line_MHz": 0.146}, "Li": {"Vzz_1e21_V_per_m2": 0.02}, "Ce": {"Vzz_1e21_V_per_m2": null}, "S1": {"Vzz_1e21_V_per_m2": 0.03}, "S2": {"Vzz_1e21_V_per_m2": -0.67, "asymmetry": 0.98, "isotope": "33S", "quadrupole_coupling_size_MHz": 1.13, "highest_NQR_line_MHz": 0.649}}}, "ground_state": {"method": "r²SCAN", "program": "dft", "energy_above_hull_meV_per_atom": 20, "magnetic_order": "ferromagnetic", "kind_of_order_is_decided_in_this_method": false}, "notes_on_the_results": {"notes": ["In 10²¹ V/m², Vzz comes out as +8.22 (asymmetry 0.01) at Ce. That isn't given as a value, since the f shell may be partly filled, and this calculation can't be relied on for which of its orbitals are filled.", "At Li, S1 and S2, a coarser mesh of k-points may change the gradient by up to a quarter, or by 0.04 × 10²¹ V/m² where it is small.", "At Li the asymmetry comes out as 0.00, and 7Li's coupling and highest NQR line as 0.024 and 0.012 MHz. Only Vzz is given as a value, and it shows only that the gradient is near zero, since in a metal so small a one may be mostly the k-mesh's noise.", "At S1 the asymmetry comes out as 0.00, and 33S's coupling and highest NQR line as 0.046 and 0.023 MHz. Only Vzz is given as a value, and it shows only that the gradient is near zero, since in a metal so small a one may be mostly the k-mesh's noise.", "Where the asymmetry is near 1, Vzz's sign and axis say little.", "The remaining notes are on the crystal's structure and ground state.", "The magnetic order is undecided, since the lowest states are too close to rank with confidence.", "The ground state's Fermi level lies less than 0.1 eV above a gap of about 0.9 eV, with 1 electron between them for every 16 atoms, and less than 0.1 eV below a gap of about 0.4 eV, with 2 holes between them for every 16 atoms."]}, "run_times": {"this_property": ["r²SCAN single point with electric field gradients, 2 runs (16 atoms, spin-polarised): 86 s (6×6×6 k-mesh) and 91 s (8×8×8 k-mesh) on 16 vCPUs (AMD EPYC)."]}}